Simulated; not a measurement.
{"formula": "NbO(PO4)", "space_group": "P4/n", "property": "Raman spectrum", "method": {"name": "harmonic modes at Γ, from force constants, Born charges and Raman tensors by perturbation theory in r²SCAN, with Placzek's formula for a powder's areas at 532 nm and 300 K, off resonance", "program": "The DFT code, with our own scripts for the modes, their symmetries and their areas", "known_error": "In our tests on 40 insulators, half of 110 measured Raman lines were met within 1.4%, and nine in ten within 7%; the line of largest area was the one that is measured strongest in 8 of 10 crystals (whose spectra we took from memory), and no efficiency was set against a measured one."}, "notes": ["Strongest means of largest area. Widths aren't calculated, and a narrow line may stand taller.", "Only a few kinds of bond are examined in naming a mode's motion, so it may also stretch others.", "The remaining notes are on the crystal's structure and ground state.", "In a wide-gap oxide of Ti, V, Nb, Ta, Mo or W, the gap in r²SCAN is typically 0 to 15% below the measured edge of absorption, by our tests."], "structure": {"origin_choice": 2, "cell": {"a": 6.419, "c": 4.103}, "sites": [["Nb", "2c", 0.25, 0.25, 0.2813], ["P", "2a", 0.25, 0.75, 0], ["O", "2c", 0.25, 0.25, 0.7098], ["O", "8g", 0.0561, 0.7302, 0.786]], "relaxed_in": "r²SCAN", "starting_structure": "a measured one from the Crystallography Open Database"}, "values": {"lines_allowed_by_symmetry": 15, "strongest_line_cm-1": 766, "strongest_line_percent_of_area": 56, "strongest_line_efficiency_1e-9_per_cm_per_sr": 970, "total_efficiency_1e-9_per_cm_per_sr": 1700, "lines": [{"frequency_cm-1": 68, "symmetry": "Ag", "area_percent_of_strongest": 1, "kinetic_energy_and_motion": "O 98%; turns PO₄ groups"}, {"frequency_cm-1": 109, "symmetry": "Eg", "area_percent_of_strongest": 2, "kinetic_energy_and_motion": "Nb 61%, O 31%"}, {"frequency_cm-1": 158, "symmetry": "Bg", "area_percent_of_strongest": "<1", "kinetic_energy_and_motion": "O 70%, P 30%; shifts PO₄ groups"}, {"frequency_cm-1": 174, "symmetry": "Ag", "area_percent_of_strongest": 2, "kinetic_energy_and_motion": "Nb 85%, O 15%"}, {"frequency_cm-1": 201, "symmetry": "Eg", "area_percent_of_strongest": "<1", "kinetic_energy_and_motion": "O 88%; turns PO₄ groups"}, {"frequency_cm-1": 283, "symmetry": "Eg", "area_percent_of_strongest": 15, "kinetic_energy_and_motion": "O 83%"}, {"frequency_cm-1": 371, "symmetry": "Eg", "area_percent_of_strongest": 7, "kinetic_energy_and_motion": "O 82%, Nb 15%"}, {"frequency_cm-1": 453, "symmetry": "Bg", "area_percent_of_strongest": 2, "kinetic_energy_and_motion": "O 99%; bends PO₄ groups"}, {"frequency_cm-1": 463, "symmetry": "Ag", "area_percent_of_strongest": 16, "kinetic_energy_and_motion": "O 99%; bends PO₄ groups"}, {"frequency_cm-1": 600, "symmetry": "Eg", "area_percent_of_strongest": "<1", "kinetic_energy_and_motion": "O 56%, P 31%; bends PO₄ groups"}, {"frequency_cm-1": 603, "symmetry": "Bg", "area_percent_of_strongest": "<1", "kinetic_energy_and_motion": "O 63%, P 37%; bends PO₄ groups"}, {"frequency_cm-1": 766, "symmetry": "Ag", "area_percent_of_strongest": 100, "kinetic_energy_and_motion": "O 88%; stretches Nb–O"}, {"frequency_cm-1": 985, "symmetry": "Bg", "area_percent_of_strongest": 25, "kinetic_energy_and_motion": "O 68%, P 32%; stretches P–O antisymmetrically"}, {"frequency_cm-1": 1013, "symmetry": "Eg", "area_percent_of_strongest": 5, "kinetic_energy_and_motion": "O 59%, P 41%; stretches P–O antisymmetrically"}, {"frequency_cm-1": 1105, "symmetry": "Ag", "area_percent_of_strongest": 2, "kinetic_energy_and_motion": "O 100%; stretches P–O symmetrically"}], "optical_modes_by_where_symmetry_allows_them": {"Raman": "5Ag + 4Bg + 6Eg", "infrared": "5Au + 5Eu", "neither Raman nor infrared": "3Bu"}, "mean_electronic_permittivity": 3.81}, "ground_state": {"method": "r²SCAN", "program": "dft", "energy_above_hull_meV_per_atom": 0, "magnetic_order": "none"}, "notes_on_the_results": {"notes": ["In the vibration at 766 cm⁻¹, with the largest move of an atom taken as 0.1 Å, the first-order changes of length include −0.01 to +0.12 Å for Nb–O (1.76 to 1.99 Å long, and changing most at 1.76).", "For the three strongest lines, the sites with at least 15% of the kinetic energy are: O1 (87%) in the Ag line at 766 cm⁻¹; O2 (68%) and P (32%) in the Bg line at 985 cm⁻¹; O2 (99%) in the Ag line at 463 cm⁻¹. An element's sites are numbered in the structure's order.", "A separate calculation of its harmonic spectrum, by frozen waves, found no imaginary mode at its own wavevectors."]}, "run_times": {"this_property": ["r²SCAN DFPT Γ-point phonons, permittivity and Born charges with their ground state (14 atoms, 54 k-points, further k-points of its own for the field's response): 21 s on 16 vCPUs (AMD EPYC).", "r²SCAN DFPT Raman tensors and χ⁽²⁾ with their ground state (14 atoms, 36 k-points, 175-point k-mesh for the density and further k-points of its own for the field's response): 50 s on 16 vCPUs (Intel Xeon).", "Together these used 19 vCPU-minutes."]}}